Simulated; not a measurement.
{"series": "Ions by the loss of I from GaIX, in the gas", "what_changes": "the ligand X", "about": "These values are gathered from the members' own records, and the series may have further members that aren't given here. A pair of members is compared in the methods that have both. The methods disagree on it if two put it in opposite orders, each by more than any stated margin, and it's otherwise too close to tell if one is within that margin. Signs are counted likewise. A percentage is null where the mean size is within the margin. Agreement between methods doesn't show that they're right.", "quantities": [{"quantity": "the threshold at 0 K of dissociative attachment, with the electron on what is lost, in eV", "methods_and_checks": ["A threshold is the least energy that an electron has to bring for the parts at rest, with no barrier or resonance calculated, and a negative one means that the step gives out energy. Single points in PySCF, in a triple-zeta basis with diffuse functions (quadruple zeta for CCSD(T)), on ωB97X-D3(BJ) structures, with a shared spin–orbit shift and, unless the value is vertical, zero-point energy. A member may never have been made. Each ion has the lowest form that any start reached. Other isomers weren't searched for, and may lie lower. Thresholds of attachment aren't checked against measurements."], "members": [{"member": "e⁻ + GaHI → GaH + I⁻ (X = H)", "ωB97M-V": -1.35, "PBE0-D3(BJ)": -1.1, "r²SCAN-D4": -1.01, "B2GP-PLYP-D3(BJ)": -1.13, "CCSD(T)": -1.34}, {"member": "e⁻ + GaMeI → GaMe + I⁻ (X = Me)", "ωB97M-V": -1.34, "PBE0-D3(BJ)": -1.1, "r²SCAN-D4": -1.03, "B2GP-PLYP-D3(BJ)": -1.14, "CCSD(T)": -1.33}, {"member": "e⁻ + GaFI → GaF + I⁻ (X = F)", "ωB97M-V": -2.32, "PBE0-D3(BJ)": -2.08, "r²SCAN-D4": -2.02, "B2GP-PLYP-D3(BJ)": -2.11, "CCSD(T)": -2.29}, {"member": "e⁻ + GaClI → GaCl + I⁻ (X = Cl)", "ωB97M-V": -2.17, "PBE0-D3(BJ)": -1.93, "r²SCAN-D4": -1.88, "B2GP-PLYP-D3(BJ)": -1.97, "CCSD(T)": -2.14}, {"member": "e⁻ + GaBrI → GaBr + I⁻ (X = Br)", "ωB97M-V": -2.11, "PBE0-D3(BJ)": -1.88, "r²SCAN-D4": -1.83, "B2GP-PLYP-D3(BJ)": -1.91, "CCSD(T)": -2.09}, {"member": "e⁻ + GaI2 → GaI + I⁻ (X = I)", "ωB97M-V": -2.0, "PBE0-D3(BJ)": -1.77, "r²SCAN-D4": -1.72, "B2GP-PLYP-D3(BJ)": -1.81, "CCSD(T)": -1.97}], "agreement": {"margin": 0.05, "all methods": {"on_each_member's_sign": {"agree": 6, "disagree": 0}, "on_each_pair's_order": {"agree": 13, "disagree": 0, "too_close_to_tell": 2}}, "PBE0-D3(BJ) against ωB97M-V": {"on_each_member's_sign": {"agree": 6, "disagree": 0}, "on_each_pair's_order": {"agree": 13, "disagree": 0, "too_close_to_tell": 2}, "mean_difference": 0.238, "mean_absolute_difference_as_percent_of_the_mean_size": 12.7, "mean_absolute_difference_in_changes_between_members_as_percent_of_their_mean_size": 1.7}, "r²SCAN-D4 against ωB97M-V": {"on_each_member's_sign": {"agree": 6, "disagree": 0}, "on_each_pair's_order": {"agree": 13, "disagree": 0, "too_close_to_tell": 2}, "mean_difference": 0.3, "mean_absolute_difference_as_percent_of_the_mean_size": 15.9, "mean_absolute_difference_in_changes_between_members_as_percent_of_their_mean_size": 5.4}, "B2GP-PLYP-D3(BJ) against ωB97M-V": {"on_each_member's_sign": {"agree": 6, "disagree": 0}, "on_each_pair's_order": {"agree": 14, "disagree": 0, "too_close_to_tell": 1}, "mean_difference": 0.203, "mean_absolute_difference_as_percent_of_the_mean_size": 10.8, "mean_absolute_difference_in_changes_between_members_as_percent_of_their_mean_size": 2.4}, "CCSD(T) against ωB97M-V": {"on_each_member's_sign": {"agree": 6, "disagree": 0}, "on_each_pair's_order": {"agree": 13, "disagree": 0, "too_close_to_tell": 2}, "mean_difference": 0.0217, "mean_absolute_difference_as_percent_of_the_mean_size": 1.2, "mean_absolute_difference_in_changes_between_members_as_percent_of_their_mean_size": 2.3}}}, {"quantity": "the threshold at 0 K of dissociative ionisation, in eV", "methods_and_checks": ["A threshold is the least energy that an electron has to bring for the parts at rest, with no barrier or resonance calculated, and a negative one means that the step gives out energy. Single points in PySCF, in a triple-zeta basis with diffuse functions (quadruple zeta for CCSD(T)), on ωB97X-D3(BJ) structures, with a shared spin–orbit shift and, unless the value is vertical, zero-point energy. A member may never have been made. Each ion has the lowest form that any start reached. Other isomers weren't searched for, and may lie lower. The check that follows covers only the members that are marked as within it. On 16 measured thresholds of dissociative ionisation (of halomethanes, three hydrides and three carbonyls), ωB97M-V is off by a mean of 0.25 eV (2.1%), which passes the limit of 3% that was set beforehand, as do its trends."], "members": [{"member": "e⁻ + GaHI → GaH⁺ + I + 2 e⁻ (X = H)", "ωB97M-V": 10.02, "PBE0-D3(BJ)": 10.22, "r²SCAN-D4": 10.33, "B2GP-PLYP-D3(BJ)": 10.14, "CCSD(T)": 10.1}, {"member": "e⁻ + GaMeI → GaMe⁺ + I + 2 e⁻ (X = Me)", "ωB97M-V": 9.4, "PBE0-D3(BJ)": 9.58, "r²SCAN-D4": 9.69, "B2GP-PLYP-D3(BJ)": 9.54, "CCSD(T)": 9.5}, {"member": "e⁻ + GaFI → GaF⁺ + I + 2 e⁻ (X = F)", "ωB97M-V": 11.23, "PBE0-D3(BJ)": 11.38, "r²SCAN-D4": 11.47, "B2GP-PLYP-D3(BJ)": 11.32, "CCSD(T)": 11.27}, {"member": "e⁻ + GaClI → GaCl⁺ + I + 2 e⁻ (X = Cl)", "ωB97M-V": 10.68, "PBE0-D3(BJ)": 10.85, "r²SCAN-D4": 10.96, "B2GP-PLYP-D3(BJ)": 10.79, "CCSD(T)": 10.74}, {"member": "e⁻ + GaBrI → GaBr⁺ + I + 2 e⁻ (X = Br)", "ωB97M-V": 10.41, "PBE0-D3(BJ)": 10.61, "r²SCAN-D4": 10.72, "B2GP-PLYP-D3(BJ)": 10.54, "CCSD(T)": 10.48}, {"member": "e⁻ + GaI2 → GaI⁺ + I + 2 e⁻ (X = I)", "ωB97M-V": 10.01, "PBE0-D3(BJ)": 10.22, "r²SCAN-D4": 10.33, "B2GP-PLYP-D3(BJ)": 10.12, "CCSD(T)": 10.06}], "agreement": {"margin": 0.05, "all methods": {"on_each_member's_sign": {"agree": 6, "disagree": 0}, "on_each_pair's_order": {"agree": 14, "disagree": 0, "too_close_to_tell": 1}}, "PBE0-D3(BJ) against ωB97M-V": {"on_each_member's_sign": {"agree": 6, "disagree": 0}, "on_each_pair's_order": {"agree": 14, "disagree": 0, "too_close_to_tell": 1}, "mean_difference": 0.185, "mean_absolute_difference_as_percent_of_the_mean_size": 1.8, "mean_absolute_difference_in_changes_between_members_as_percent_of_their_mean_size": 3.5}, "r²SCAN-D4 against ωB97M-V": {"on_each_member's_sign": {"agree": 6, "disagree": 0}, "on_each_pair's_order": {"agree": 14, "disagree": 0, "too_close_to_tell": 1}, "mean_difference": 0.292, "mean_absolute_difference_as_percent_of_the_mean_size": 2.8, "mean_absolute_difference_in_changes_between_members_as_percent_of_their_mean_size": 4.4}, "B2GP-PLYP-D3(BJ) against ωB97M-V": {"on_each_member's_sign": {"agree": 6, "disagree": 0}, "on_each_pair's_order": {"agree": 14, "disagree": 0, "too_close_to_tell": 1}, "mean_difference": 0.117, "mean_absolute_difference_as_percent_of_the_mean_size": 1.1, "mean_absolute_difference_in_changes_between_members_as_percent_of_their_mean_size": 2.8}, "CCSD(T) against ωB97M-V": {"on_each_member's_sign": {"agree": 6, "disagree": 0}, "on_each_pair's_order": {"agree": 14, "disagree": 0, "too_close_to_tell": 1}, "mean_difference": 0.0667, "mean_absolute_difference_as_percent_of_the_mean_size": 0.6, "mean_absolute_difference_in_changes_between_members_as_percent_of_their_mean_size": 3.5}}}, {"quantity": "the threshold at 0 K of dissociative attachment, with the electron on what remains, in eV", "methods_and_checks": ["A threshold is the least energy that an electron has to bring for the parts at rest, with no barrier or resonance calculated, and a negative one means that the step gives out energy. Single points in PySCF, in a triple-zeta basis with diffuse functions (quadruple zeta for CCSD(T)), on ωB97X-D3(BJ) structures, with a shared spin–orbit shift and, unless the value is vertical, zero-point energy. A member may never have been made. Each ion has the lowest form that any start reached. Other isomers weren't searched for, and may lie lower. Thresholds of attachment aren't checked against measurements."], "members": [{"member": "e⁻ + GaHI → GaH⁻ + I (X = H)", "ωB97M-V": 1.52, "PBE0-D3(BJ)": 1.66, "r²SCAN-D4": 1.69, "B2GP-PLYP-D3(BJ)": 1.72, "CCSD(T)": 1.49}, {"member": "e⁻ + GaClI → GaCl⁻ + I (X = Cl)", "ωB97M-V": 0.6, "PBE0-D3(BJ)": 0.77, "r²SCAN-D4": 0.8, "B2GP-PLYP-D3(BJ)": 0.78, "CCSD(T)": 0.61}, {"member": "e⁻ + GaBrI → GaBr⁻ + I (X = Br)", "ωB97M-V": 0.53, "PBE0-D3(BJ)": 0.71, "r²SCAN-D4": 0.74, "B2GP-PLYP-D3(BJ)": 0.72, "CCSD(T)": 0.54}, {"member": "e⁻ + GaI2 → GaI⁻ + I (X = I)", "ωB97M-V": 0.44, "PBE0-D3(BJ)": 0.64, "r²SCAN-D4": 0.67, "B2GP-PLYP-D3(BJ)": 0.65, "CCSD(T)": 0.46}], "agreement": {"margin": 0.05, "all methods": {"on_each_member's_sign": {"agree": 4, "disagree": 0}, "on_each_pair's_order": {"agree": 6, "disagree": 0}}, "PBE0-D3(BJ) against ωB97M-V": {"on_each_member's_sign": {"agree": 4, "disagree": 0}, "on_each_pair's_order": {"agree": 6, "disagree": 0}, "mean_difference": 0.172, "mean_absolute_difference_as_percent_of_the_mean_size": 22.3, "mean_absolute_difference_in_changes_between_members_as_percent_of_their_mean_size": 5.7}, "r²SCAN-D4 against ωB97M-V": {"on_each_member's_sign": {"agree": 4, "disagree": 0}, "on_each_pair's_order": {"agree": 6, "disagree": 0}, "mean_difference": 0.203, "mean_absolute_difference_as_percent_of_the_mean_size": 26.2, "mean_absolute_difference_in_changes_between_members_as_percent_of_their_mean_size": 5.7}, "B2GP-PLYP-D3(BJ) against ωB97M-V": {"on_each_member's_sign": {"agree": 4, "disagree": 0}, "on_each_pair's_order": {"agree": 6, "disagree": 0}, "mean_difference": 0.195, "mean_absolute_difference_as_percent_of_the_mean_size": 25.2, "mean_absolute_difference_in_changes_between_members_as_percent_of_their_mean_size": 3.0}, "CCSD(T) against ωB97M-V": {"on_each_member's_sign": {"agree": 4, "disagree": 0}, "on_each_pair's_order": {"agree": 6, "disagree": 0}, "mean_difference": 0.0025, "mean_absolute_difference_as_percent_of_the_mean_size": 2.3, "mean_absolute_difference_in_changes_between_members_as_percent_of_their_mean_size": 4.5}}}]}